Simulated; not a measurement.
{"formula": "GaTe", "space_group": "P6_3/mmc", "property": "point defect", "of": {"defect": "Ga vacancy"}, "method": {"name": "r²SCAN+rVV10 supercell at one k-point, searched from several starting structures in PBEsol, corrected for its size, and set against HSE06's band edges", "program": "VASP 6.6.1, with our DFT code for the band edges and the permittivity, and pydefect 0.10.1 for the correction", "known_error": "This sort of defect wasn't checked systematically, but donors' levels deeper than 0.1 eV were 0.4 eV from measured ones on average, and anion vacancies' 0.6 eV; formation energies were 0.5 eV off for Schottky and Frenkel pairs, nearly all in halides, and a like calculation of neutral oxygen vacancies was 0.8 eV off."}, "notes": ["Charges from +3 to −3 were calculated, in a supercell of 56 atoms whose images lie 10.8 Å apart. There, at one mean-value k-point, away from Γ, VASP relaxed 21 defect structures with PBEsol, and then, with r²SCAN+rVV10, the best at each charge that the defect held. A relaxation stops, often at its first step in the second functional, once it is predicted to gain under 4 meV more in the first or 8 meV in the second, and that gain is counted. One that runs out of steps may have up to 50 meV left. The size correction (after Kumagai and Oba) uses a static permittivity of 7.1 to 11.5 by axis.", "Two or more of the vacancy's holes can bond the anions around it in many ways, and the search began from few of those. In our tests on cations' vacancies a wider one lowered some states by over 1 eV, and changed the stable charges of 25 of 38, mostly by adding a positive one low in the gap. So at the charges that hold that many holes the energy may be too high, and a stable charge or a level may be missing or wrong.", "The remaining notes are on the crystal's structure and ground state.", "Without spin–orbit coupling, a narrow gap in r²SCAN+rVV10 of a compound of Sb, Te, Hg or Tl can be too wide as well as too narrow."], "caution": "Some of these results are doubtful; see the notes after them.", "structure": {"cell": {"a": 4.068, "c": 16.986}, "sites": [["Ga", "4f", "1/3", "2/3", 0.1786], ["Te", "4f", "1/3", "2/3", 0.6044]], "relaxed_in": "r²SCAN+rVV10", "starting_structure": "a calculated one from the Materials Project"}, "values": {"host_band_gap_eV": 0.89, "stable_charges": [0, -1], "further_charges_may_be_stable": true, "transition_levels": [{"charges": "0/-1", "above_valence_band_eV": 0.04, "below_conduction_band_eV": 0.86, "kind": "shallow acceptor"}], "formation_energy_with_fermi_level_at_valence_band_top_eV": {"+1": 2.23, "0": 1.58, "-1": 1.62, "-2": 2.54, "-3": 3.62}, "formation_energy_with_fermi_level_in_mid_gap_eV": 1.17, "growth_for_these_energies": {"favours_the_defect": "most", "chemical_potentials_from_elements_at_0_K_eV": {"Ga": -0.55}, "in_equilibrium_with": ["solid Ga₇Te₁₀ from the Materials Project"]}, "opposite_growth": {"chemical_potentials_from_elements_at_0_K_eV": {"Ga": 0.0}, "in_equilibrium_with": ["elemental Ga"], "adds_to_formation_energy_eV": 0.55}}, "ground_state": {"method": "r²SCAN+rVV10", "program": "our DFT code", "energy_above_hull_meV_per_atom": 0, "magnetic_order": "none"}, "notes_on_the_results": {"notes": ["Aligned by the mean electrostatic potential, HSE06's valence-band top lies 0.16 eV below r²SCAN+rVV10's, and its conduction-band bottom 0.25 eV above r²SCAN+rVV10's, whose gap is 0.48 eV with the supercell's settings. These values leave out spin–orbit coupling, which narrows the ground state's gap by 0.09 eV. Unless it is said below, a deep level stays put while those edges move, so its depth changes by that edge's shift.", "The level (0/−1) is shallow: no deeper state of its hole was found by a search that began in PBEsol, and a hydrogen-like model with a calculated band mass of 0.27 free-electron masses binds it by roughly 0.038 eV. No positive state was found to be stable in the gap (though the crossing (+1/−1) lies only 0.30 eV inside the valence band).", "At a charge of −1, one Ga atom nearby moves 1.1 Å, to lie between two empty sites, and then has 6 Te at 2.93 to 3.39 Å.", "At a charge of +1 it or the atoms near it can rearrange, but the best such structure that was found misses being stable by 0.64 eV where it comes nearest: one Te atom nearby moves 1.1 Å towards the site, and then has 3 Ga at 2.72 to 2.74 Å, while one other Te atom moves 0.6 Å towards the site.", "The size correction reaches 1.6 eV, so the energy at a charge of −3 is less sure. Only the nearest neighbours are listed, so longer bonds may be left out."]}, "run_times": {"this_property": ["Our DFT code, r²SCAN single point, 2 runs (8 atoms): 8 s (72 k-points) and 10 s (243 k-points) on 4 vCPUs (AMD EPYC).", "Our DFT code, r²SCAN single point with band energies, 4 runs (8 atoms): from 7 s (98 k-points, bands at 4 k-points) to 18 s (128 k-points, bands at 79 k-points) on 4 vCPUs (AMD EPYC), summing to 44 s.", "Our DFT code, HSE06 single point with band energies (8 atoms, 98 k-points, bands at 1 k-point): 41 s on 16 vCPUs (AMD EPYC).", "Our DFT code, r²SCAN DFPT Γ-point phonons, permittivity and Born charges with their ground state (8 atoms, 128 k-points, 432-point k-mesh for the density and further k-points of its own for the field's response): 47 s on 16 vCPUs (AMD EPYC).", "pydefect, finite-size charge corrections, 22 runs: 2 s each on 4 vCPUs, summing to 44 s.", "Its runs, timed or not, include those on the perfect crystal, and any on an element, but not those behind its hull of competing phases."]}}